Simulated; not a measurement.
{"formula": "Li4WO5", "space_group": "P-1", "property": "point defect", "of": {"defect": "interstitial H"}, "method": {"name": "HSE06 supercell at one k-point, with the atoms held where r²SCAN left them after a search in PBEsol, and corrected for its size", "program": "VASP 6.6.1, with our DFT code for the band gap and the permittivities, and pydefect 0.10.1 for the correction"}, "notes": ["Charges from +1 to −1 were calculated, in a supercell of 100 atoms whose images lie 10.1 Å apart. There, at one mean-value k-point, away from Γ, VASP relaxed eleven defect structures with PBEsol, and then, with r²SCAN, the best at each charge that the defect held. A relaxation stops, often at its first step in the second functional, once it is predicted to gain under 4 meV more in the first or 8 meV in the second, and that gain is counted. One that runs out of steps may have up to 50 meV left. The size correction (after Kumagai and Oba) uses a static permittivity of 15 to 23 by axis.", "Only its likeliest places were calculated, so a lower one may have been missed. Only the nearest neighbours are listed, so longer bonds may be left out.", "In such a compound of W, HSE06's gap may be too wide as well as too narrow, and the levels' depths err with it.", "The remaining notes are on the crystal's structure and ground state.", "In a wide-gap oxide of Ti, V, Nb, Ta, Mo or W, the gap in r²SCAN is typically 0 to 15% below the measured edge of absorption, by our tests."], "caution": "The crystal's structure or ground state is in some doubt; see the notes after the results.", "values": {"host_band_gap_eV": 5.06, "stable_charges": [1, 0], "further_charges_may_be_stable": true, "transition_levels": [{"charges": "+1/0", "above_valence_band_eV": 4.18, "below_conduction_band_eV": 0.88}]}, "structure": {"cell": {"a": 5.059, "b": 5.094, "c": 7.703, "alpha": 108.5, "beta": 101.8, "gamma": 101.29}, "sites": [["Li", "1a", 0, 0, 0], ["Li", "1f", 0.5, 0, 0.5], ["Li", "2i", 0.0703, 0.1929, 0.6977], ["Li", "2i", 0.1945, 0.3846, 0.3893], ["Li", "2i", 0.2788, 0.5965, 0.0982], ["W", "2i", 0.3917, 0.7795, 0.7821], ["O", "2i", 0.0737, 0.6094, 0.8451], ["O", "2i", 0.1663, 0.8118, 0.5722], ["O", "2i", 0.2779, 0.0107, 0.249], ["O", "2i", 0.3684, 0.1752, 0.9583], ["O", "2i", 0.4494, 0.4313, 0.664]], "relaxed_in": "r²SCAN", "starting_structure": "a calculated one from the Open Quantum Materials Database"}, "ground_state": {"method": "r²SCAN", "program": "our DFT code", "energy_above_hull_meV_per_atom": 0, "magnetic_order": "none"}, "notes_on_the_results": {"notes": ["VASP then ran HSE06 on three of the defect's structures and on the perfect cell, with the atoms held. Those are the states that were stable in r²SCAN or might become so, and the hybrid hasn't tested any other charge. The valence-band top is the perfect cell's highest level, moved by r²SCAN's step from its k-point to the true top, and the gap of 5.1 eV is HSE06's by our DFT code. These values leave out spin–orbit coupling, which narrows the ground state's gap by 0.07 eV.", "As the Fermi level rises through the gap, the defect's charge goes from +1 to 0. (+1/0) lies 4.18 eV above the valence-band top and 0.88 eV below the conduction-band bottom. No negative state was found to be stable in the gap (but no starting structure put a second electron into the first one's distortion).", "Counting from the valence-band top, the study from r²SCAN's energies, in the same gap, has (+1/0) at 3.75 eV. That study's energy at a charge of 0 isn't plain r²SCAN's, whose self-interaction tends to spread a carrier. The trapped electron's energy is taken from its orbital, as calculated in the same structure without that carrier.", "At a charge of +1, it has 1 O at 0.99 Å. At a charge of 0, with one unpaired electron and 80% of the atoms' spin on one W, it has 1 O at 0.97 Å.", "With self-interaction taken out, the study in r²SCAN traps an electron 1.31 eV from the conduction-band bottom, at a charge of 0. Methods can differ by half an eV or more on such a carrier, even on one structure.", "The remaining notes are on the crystal's structure and ground state.", "Learned potentials relaxed some other structures of this formula and put them higher, and DFT didn't calculate them, so one may still be lower."], "on_the_method": {"known_error": "This sort of defect wasn't checked systematically, but donors' levels deeper than 0.1 eV were 0.3 eV from measured ones on average, and anion vacancies' 0.5 eV."}}, "run_times": {"this_property": ["Our DFT code, r²SCAN single point (20 atoms, 72 k-points): 14 s on 4 vCPUs (AMD EPYC).", "Our DFT code, HSE06 single point with band energies (20 atoms, 40 k-points, bands at 7 k-points): 95 s on 16 vCPUs (AMD EPYC).", "Our DFT code, r²SCAN single point with band energies (20 atoms, 120 k-points, bands at 4 k-points): 5 s on 16 vCPUs (AMD EPYC).", "Our DFT code, r²SCAN DFPT Γ-point phonons, permittivity and Born charges with their ground state (20 atoms, 72 k-points, further k-points of its own for the field's response): 46 s on 16 vCPUs (AMD EPYC).", "pydefect, finite-size charge corrections, 20 runs: 2 to 4 s each on 4 vCPUs, summing to 49 s.", "Its runs, timed or not, include those on the perfect crystal, and the semilocal search for the defect's structures."]}}